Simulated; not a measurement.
{"fragment": "CF2C(O)O", "formula": "C2O2F2", "covered_by": "O*, 6 in the cell, or 5.8 a nm²", "face": "Ir(111)", "about": "Part of a network of reactions for the thermal atomic layer deposition of Ir on itself. The slab was cut from the crystal at rev-vdW-DF2's lattice (a = 3.859 Å), and is 11.1 Å thick, with its lowest 67% of atoms held. In rev-vdW-DF2's tests of this slab with Cl, CO and an adatom, a finer k-mesh than the energies' moved an energy of adsorption by up to 0.02 eV (1.0%), a wider cell (where the site was the same) by 0.05 eV (2.3%), and more held layers by 0.06 eV (2.9%), where the percentages are of those energies' mean size.", "method": "Plane-wave PAW DFT in our DFT code. rev-vdW-DF2 made the structures and vibrations, from starts that learned potentials proposed, and r²SCAN+rVV10, optB88-vdW and RPBE are single points on those structures. optB88-vdW is close kin to rev-vdW-DF2, so their agreement shows little. RPBE has no dispersion, so it binds large fragments too weakly, to the slab and to each other. A star marks what is adsorbed. Energies are electronic, with no zero-point energy unless they say so. PET-MAD ran with D3 dispersion. The slab is Ir96, with its lowest 64 atoms held, in a cell of 1.03 nm² by 27.5 Å, with a dipole correction. Its k-mesh is 2×2 shifted for structures and 3×3 shifted for energies, which are extrapolated from a Gaussian smearing of 0.2 eV. Each energy had a search for lower electronic states. rev-vdW-DF2's also tested for a magnet, and the other methods have spin only where it found one. In a bond or a structure the slab's atoms are marked (s) and the layer's (l), and z is from the slab's highest atom under the layer alone. Atoms count as bonded within 1.22 times the sum of their covalent radii plus 0.1 Å, and hollows of different stacking aren't told apart. Wavenumbers are with the slab held still, so by the reduced mass the stretch of a bond to one of its atoms is too low, by up to about half where that atom is much the lighter. The layer is held still too, so the stretch of a heavy atom's bond to one of its light atoms can be several times too low. The layer's copies are spectators, and whatever the equation names is added to them. Every structure has that same count, which stay whole on the slab but are arranged anew, and its energy is taken against the layer alone, as its own search arranged it, which needn't be the lowest way. What is added can squeeze the spectators into the rest of a small cell, which can cost more than on a wide face at this coverage. Only a metal atom that is added, bare or in a complex, may bond to spectators, and not if one of its ligands is their like. Any other bond to one counts as another species, and so as another step. Whether such a layer would form, or last at a process's temperature, isn't tested here.", "the_layer_alone_in_rev-vdW-DF2": {"copies_by_their_bonds": {"O to 3 Ir": 6}}, "known_errors": ["Against 9 binding energies of H, O and small molecules on Ru, Rh and Ir, derived from measurements, the mean absolute error was 0.33 eV (29% of the mean size) in rev-vdW-DF2, 0.49 (43%) in r²SCAN+rVV10, 0.33 (29%) in optB88-vdW and 0.29 (25%) in RPBE. In rev-vdW-DF2, all of them were too strong. RPBE's error is mostly that of NH₃ and two alkanes, which it binds too weakly or not at all. In rev-vdW-DF2, 7 differences between them of over 0.2 eV (0.61 on average) were 25% off, and 100% had the right sign. So rev-vdW-DF2 missed our pass mark (0.2 eV and 25%, with differences under 50% off and 85% right in sign). Trends between faces are barely tested. No measured case had a halogen, a precursor or a large ligand, or was on Mo or a compound.", "That check is of clean faces. Among spectators only two values were checked, water's binding among O on Ru and CO's barrier to burning among O on Rh (with 0.44 of a layer, against the measured 0.5), and the mean absolute error was 0.18 eV (20% of the mean size) in rev-vdW-DF2, 0.33 (37%) in r²SCAN+rVV10, 0.18 (21%) in optB88-vdW and 0.27 (30%) in RPBE. These are too few for a pass.", "A lower arrangement may exist. A fragment that is no step's reactant has seldom had such a start.", "Of 161 random states and tops on covered faces, a search twice as long from another seed found one lower by over 0.1 eV for 29 (18%), by 1.12 eV at most, and only a higher one for 25. It found one for 1 of the 2 that had none.", "In 14 random cases with no spin in the narrower cells, VASP's r²SCAN+rVV10 gave the saddles' heights over their two ends within 0.008 eV of this program's on average (1.0% of their mean size), and 0.04 eV at worst."], "search": "The learned potential PET-MAD relaxed 72 starts, and then 32 changes to the lowest. Some were set aside, as it broke up (7 starts); it bonded to a spectator (5 starts). Another learned potential relaxed the lowest again. DFT relaxed 4 of the proposed structures.", "reaction": "2 H2O(g) + 2 CH4(g) + 2 HF(g) → CF2C(O)O* + 7 H2(g)", "its_energy_eV": {"covered": {"rev-vdW-DF2": 4.27, "r²SCAN+rVV10": 4.31, "optB88-vdW": 4.12, "RPBE": 6.11, "range": "1.99 eV, 42% of their mean size (0.19 eV without RPBE)", "signs": "agree"}, "clean": {"rev-vdW-DF2": 3.99, "r²SCAN+rVV10": 4.01, "optB88-vdW": 3.84, "RPBE": 5.7}}, "rise_from_the_clean_face_eV": {"rev-vdW-DF2": 0.28, "r²SCAN+rVV10": 0.3, "optB88-vdW": 0.29, "RPBE": 0.41, "range": "0.13 eV, 41% of their mean size (0.02 eV without RPBE)", "signs": "agree"}, "in_rev-vdW-DF2": {"bonded": "O to 1 Ir (×2); C to 1 Ir", "bonded_on_the_clean_face": "O to 1 Ir (×2); C to 1 Ir", "bonds_to_the_slab_Å": {"O1–Ir(s)": [2.12], "O3–Ir(s)": [2.12], "C4–Ir(s)": [2.13]}, "own_bonds_Å": {"O1–C2": 1.29, "C2–O3": 1.28, "C2–C4": 1.52, "C4–F5": 1.36, "C4–F6": 1.36}, "bader_charge_e": -0.72, "bader_charges_e": {"O1": -1.04, "C2": 1.52, "O3": -1.04, "C4": 1.08, "F5": -0.62, "F6": -0.62}, "work_function_eV": {"the_layer_alone": 6.13, "with_it": 6.36}, "wavenumbers_cm-1": "76 99 130 205 220 260 306 323 392 509 532 594 707 801 1075 1084 1233 1356", "to_the_nearest_spectators_Å": ["O1–O(l) 3.31", "O3–O(l) 3.32", "O3–O(l) 3.41"], "structure_Å": "O1 0.00 0.00 1.99; C2 -1.08 0.69 2.07; O3 -1.14 1.97 1.99; C4 -2.40 -0.07 2.08; F5 -3.41 0.61 2.69; F6 -2.31 -1.28 2.69; Ir(s) 0.22 -0.14 -0.11; Ir(s) -1.15 2.23 -0.11; Ir(s) -2.55 -0.15 -0.05; O(l) 0.21 -3.21 1.22; O(l) -3.82 3.76 1.21; O(l) 1.61 3.83 1.22"}, "run_times": ["a search for a fragment's layers with the learned potential PET-MAD (114 atoms): 1,346 s on 16 vCPUs (AMD EPYC).", "anneals by molecular dynamics, and relaxations with a learned potential, and not DFT (102 atoms): 136 s on one shared H100.", "relaxations with a learned potential, and not DFT, 2 runs (102 to 108 atoms): 1 to 2 s each on one shared H100.", "rev-vdW-DF2 relaxation of a slab in our DFT code, 8 runs (102 to 108 atoms): 75 to 162 s each on 16 vCPUs (AMD EPYC).", "rev-vdW-DF2 single point on a slab in our DFT code, with a search for lower electronic states, 3 runs (102 to 108 atoms): 43 to 526 s each on 16 vCPUs (AMD EPYC).", "a search for a fragment's poses with the learned potential PET-MAD (102 atoms): 746 s on 16 vCPUs (AMD EPYC).", "a search for a fragment's poses among spectators with the learned potential PET-MAD (108 atoms): 445 s on 16 vCPUs (Intel Xeon).", "r²SCAN+rVV10 single point on a slab in our DFT code, with a search for lower electronic states, 2 runs (102 to 108 atoms): 228 to 630 s each on 16 vCPUs (AMD EPYC, Intel Xeon).", "optB88-vdW single point on a slab in our DFT code, with a search for lower electronic states, 2 runs (102 to 108 atoms): 60 to 104 s each on 16 vCPUs (AMD EPYC).", "RPBE single point on a slab in our DFT code, with a search for lower electronic states, 2 runs (102 to 108 atoms): 61 to 154 s each on 16 vCPUs (AMD EPYC, Intel Xeon).", "rev-vdW-DF2 force constants of an adsorbate by finite differences in our DFT code (108 atoms): 1,839 s on 16 vCPUs (Intel Xeon)."]}